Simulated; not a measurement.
{"formula": "CuSbS2", "space_group": "C2/c", "property": "Mössbauer parameters", "of": {"nucleus": "121Sb"}, "method": {"name": "r²SCAN+rVV10", "program": "dft", "known_error": "In our tests its isomer shifts missed 16 measured ones by 0.5 mm/s on average, and its quadrupole couplings missed 83 measured ones of various elements, three of them Sb's, by 10% in the median."}, "notes": ["The parameters are for atoms at rest. Velocities are for the γ ray of 37.13 keV. The coupling is eQVzz, for the ground level's tabulated quadrupole moment Q of −543 mb (Stone, IAEA, INDC(NDS)-0833, 2021).", "The isomer shift is against InSb, from the density at the nucleus by a straight line that is fitted to the measured shifts of 16 sites. In our tests that line put InSb itself at +0.47 mm/s, and not at zero. How well it ranks similar crystals hasn't been tested.", "Spin–orbit coupling is left out, which can move the gradients at and beside Sb. In our tests it moved some heavy elements' by next to nothing, and Bi's in Bi₂Se₃ by over half.", "The remaining notes are on the crystal's structure and ground state.", "r²SCAN+rVV10 puts Cu's and Ag's filled d levels too high, so such a compound's gap is typically 0.6 to 1.1 eV too narrow, and can close."], "values": {"sites": {"Sb": {"isomer_shift_mm_per_s": -4.83, "quadrupole_coupling_mm_per_s": 10.21, "Vzz_1e21_V_per_m2": -23.3, "asymmetry": 0.14, "Vzz_axis": "at 50° to its shortest bond (to S)"}}}, "structure": {"cell": {"a": 18.972, "b": 5.432, "c": 8.691, "beta": 113.89}, "sites": [["Cu", "4a", 0, 0, 0], ["Cu", "4b", 0, 0.5, 0], ["Sb", "8f", 0.1726, 0.1206, 0.243], ["S", "8f", 0.0771, 0.2507, 0.9548], ["S", "8f", 0.2235, 0.4648, 0.8501]], "relaxed_in": "r²SCAN+rVV10", "starting_structure": "a calculated one from the Alexandria database"}, "ground_state": {"method": "r²SCAN+rVV10", "program": "dft", "energy_above_hull_meV_per_atom": 158, "magnetic_order": "none"}, "notes_on_the_results": {"notes": ["By Löwdin's projections, Sb's valence shell holds 1.83 s and 2.45 p electrons, of which the p orbital along the axis of Vzz holds 0.98 electrons, and the two across it 0.74 each on average. These counts move charge from anions to cations, so they compare only between sites with like neighbours, and to about 0.03 electron. In our tests such counts followed large changes of a gradient, but not always those of about 10%. In a few test crystals an s electron was worth about −19 mm/s of shift, and a p electron +1.", "The remaining notes are on the crystal's structure and ground state.", "The crystal's relaxation began in space group P-1 with 16 atoms in the primitive cell, and ended within 0.03 Å of the higher symmetry of space group C2/c.", "Another structure of this formula, a measured one (COD 9009503) in space group Pnma, lies 156 meV per atom below the crystal."]}, "run_times": {"this_property": ["r²SCAN+rVV10 single point with electric field gradients (16 atoms, 112 k-points): 27 s on 16 vCPUs (Intel Xeon).", "r²SCAN+rVV10 single point (16 atoms, 112 k-points): 36 s on 16 vCPUs (Intel Xeon).", "Together these used 17 vCPU-minutes."]}}